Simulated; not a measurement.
{"property": "binding of a point defect to a dislocation", "host": "ZnS", "host_structure": "zinc-blende", "dislocation": "30° Shockley partial", "burgers_vector": "1/6⟨112⟩, 2.20 Å long", "line": "⟨110⟩", "glide_plane": "{111}", "core": "S core", "form": "glide set, unreconstructed", "defect": "S in place of Zn", "series": ["Substitutes for Zn, and its vacancy, at the 30° Shockley partial (S core) in ZnS, by defect", "S in place of Zn at the dislocations of ZnS, by dislocation"], "definition": "The defect's energy in the perfect crystal less that at its best place found at the core, each over the same cell without it, so that a positive value means attraction. The defect is defined by the atoms added and removed, and may take any shape. The main value has the Fermi level at the middle of each method's own gap, and on each side the charge that HSE06 makes stable there, among those found. The cores' own bands keep their filling.", "cell": "A periodic cell of 576 atoms, 15.2 Å long along the line, has two straight dislocations of opposite sign, joined by a ribbon of intrinsic stacking fault. Each lies 18 Å from the nearest other, and the cell was strained to cancel its mean stress, except along the line. The two cores are chemically unlike, and can carry opposite charges, which shifts each one's electrostatic potential. One dislocation takes the defect.", "method": "Plane-wave PAW DFT in our DFT code, at 0 K, with no vibrations or spin–orbit coupling. Every run has a cutoff of 330 eV (the middle of its fade, and below the program's default for many elements) and Gaussian smearing of 0.01 eV. r²SCAN relaxed the structures, at its own lattice. The values in HSE06 and a dielectric-dependent r²SCAN hybrid (18.4% exact exchange, which is 1/ε∞ in r²SCAN) are single points on those. Each supercell's energy follows our DFT code's search for lower electronic states, magnetic ones included. The reference is a perfect supercell of 576 atoms with the same length along the line. Forces are under 0.02 eV/Å, at the k-point (¼, ¼, ¼). Charged cells have Kumagai and Oba's correction, with r²SCAN's static permittivity (a mean of 8.5), and the two cells are aligned by the potential at the atoms farthest from the cores. A charge counts only where our own test finds its carriers bound to the defect, and not spread through the cell or along a core. A carrier that only a hybrid's own relaxation would trap is missed.", "search": "At the core the learned potential PET-MAD made 56 relaxations, from unlike sites and from random leaps. At each charge of the main search another learned potential relaxed 36 starts. DFT relaxed 40 structures: the lowest of those and some sites picked for their strain or bonding, and at other charges its own lowest and some with a bond opened. The perfect crystal was searched likewise, with 20 in DFT.", "known_errors": "This kind of calculation missed its small check against measurements. In Si, r²SCAN binds neutral O 44% and neutral B 90% more strongly than measured, and neutral Au 53% more weakly, though measurements average over sites. A weaker check of sites, mostly against images of nitride alloys, passed with 9 of 10: in eight cases in GaN, AlN and diamond (four from one experiment) r²SCAN puts the solute on the observed side of the core, as its size alone would, and in GaN it picks the dislocation that gathers more Al, but not the one that gathers more Mg. Binding energies in other hosts, and the charge levels, are unchecked. In 15 repeats, a cell with 1.8 times the atoms changed r²SCAN's binding by 0.025 eV (3%) on average, and by up to 0.08 eV (20%) for a charged dopant in GaAs. In 5, a longer line changed it by 0.016 eV (1%) on average. In 29 random cases, two searches from different seeds, one twice as wide and neither with exchanges of atoms, gave main values within 0.05 eV in 25. For a vacancy and an interstitial in SiC they differed by 0.6 and 0.7 eV (19 and 66%). In 6 cases the energy at some charge differed by over 0.1 eV, so the other charges and the levels are less sure. On 67 bindings in 14 semiconductors, r²SCAN in VASP differed by 0.024 eV (2%) on average, and at most by 0.18 eV (43%), for Cu in InP. That leaves out five in which VASP ended in another spin state, and those in which it gave no value. In 58 tests of r²SCAN, PBEsol and RPBE on small cells, these settings gave forces within 0.5% of those at 600 eV with the default cores.", "doubts": ["Some of these results are doubtful; see the notes after them."], "charge": {"at_the_core": 0, "in_the_perfect_crystal": 0}, "binding_energy_eV": {"r²SCAN": 1.25, "HSE06": 1.33, "dielectric-dependent r²SCAN hybrid": 1.41}, "by_charge": {"+3": {"r²SCAN at the core": "2 S at 2.01–2.17 Å, 1.0 μB, but not stable while the clean core is neutral, so the core itself may hold these carriers", "r²SCAN in the perfect crystal": "not calculated"}, "+2": {"r²SCAN at the core": "2 S at 2.05–2.11 Å, 0.0 μB", "r²SCAN in the perfect crystal": "2 S at 2.10–2.11 Å, 0.0 μB, and metastable, as freeing carriers to a band gains 0.18 eV"}, "+1": {"r²SCAN at the core": "2 S at 2.02–2.18 Å, 1.0 μB", "r²SCAN in the perfect crystal": "2 S at 2.13 Å, 1.0 μB", "binding_eV": {"r²SCAN": 1.99, "HSE06": 2.03}}, "0": {"r²SCAN at the core": "2 S at 2.04–2.19 Å, 0.0 μB", "r²SCAN in the perfect crystal": "3 S at 2.34–2.35 Å, 0.0 μB"}, "−1": {"r²SCAN at the core": "1 S + 1 Zn at 2.00–2.29 Å, 1.0 μB", "r²SCAN in the perfect crystal": "1 S at 2.09 Å, 1.0 μB"}, "−2": {"r²SCAN at the core": "1 S + 1 Zn at 2.07–2.25 Å, 0.0 μB", "r²SCAN in the perfect crystal": "1 S + 2 Zn at 2.13–2.40 Å, 0.0 μB"}}, "charge_levels": {"about": "Transitions between the charges that count, in eV above the perfect crystal's valence edge, so with no shallow, hydrogen-like ones. HSE06 has only the charges that r²SCAN makes stable, or nearly so, in or near its gap, at the core or in the crystal. The core's are given only within the window in which the clean core stays neutral, as judged by the clean array's bands and by opening or forming a bond to trap two carriers, with like trials of one.", "r²SCAN": {"crystal's_gap": 2.71, "in_the_perfect_crystal": {"+1/0": 0.29, "0/−1": 1.5, "−1/−2": 1.82}, "window": [0.99, 2.47], "at_the_core": {"+2/0": 1.04, "0/−2": 2.11}}, "HSE06": {"crystal's_gap": 3.38, "in_the_perfect_crystal": {"+2/+1": 0.19, "+1/0": 0.7, "0/−1": 1.96, "−1/−2": 2.26}, "window": [1.42, 3.14], "at_the_core": {"+2/0": 1.64, "0/−2": 2.67}}}, "by_place": {"about": "r²SCAN's binding at each unlike place that it relaxed, with the charge 0 there and in the perfect crystal.", "columns": ["x from the core's middle (Å)", "y", "the clean site's volume (% over the crystal's)", "nearest atoms", "binding (eV)"], "rows": [[3.2, 0.5, -0.4, "2 S at 2.04–2.19 Å"], [-0.1, 0.6, 0.0, "2 S at 2.04–2.19 Å", 1.24], [2.3, 0.7, -0.4, "2 S at 2.06–2.16 Å", 1.04], [-1.4, 0.2, 0.0, "2 S at 2.05–2.12 Å", 1.03], [0.1, -0.6, -1.7, "1 S + 1 Zn at 1.99–2.32 Å", 0.75], [-2.8, -1.1, -0.1, "2 S at 2.03–2.20 Å", 0.71], [1.1, -2.2, -1.7, "2 S at 2.06–2.20 Å"], [0.7, 3.0, 4.2, "2 S at 2.15–2.21 Å", 0.52], [-1.6, 3.8, 1.0, "3 S at 2.18–2.72 Å", 0.42], [8.9, -8.4, 0.0, "3 S at 2.26–2.51 Å", 0.01, "between the dislocations"]]}, "structures_in_r²SCAN": {"about": "Of the main states. Atoms are given in Å from the guest, with z along the line, and at the core y normal to {111}. The crystal's nearest neighbours are 2.33 Å apart. A Löwdin charge depends on its basis, and suits only a comparison of the two places.", "clean_core": {"period_ang": 3.81, "in_7.62_ang_of_line": {"rings_of_3_4_5_or_7_atoms": {}, "atoms_without_their_four_usual_neighbours": {"S bonded to 3 Zn": 2}}, "shortest_and_longest_bonds_ang": {"Zn–S": [2.24, 2.51]}, "least_and_greatest_bond_angle_deg": [86, 135]}, "at_the_core": {"ang_from_the_core's_middle": 3.3, "side": "away from the extra half-plane (stretched)", "clean_site's_Voronoi_volume_percent_over_the_crystal's": -0.4, "clean_site's_neighbours": {"S": 4}, "nearest_atoms": "2 S at 2.04–2.19 Å", "ang_off_its_site": 0.86, "host_atoms_that_moved_over_0.3_bonds": 7, "Lowdin_charge_e": 0.05, "moment_added_to_the_cell_muB": 0.0, "atoms": ["S 0.00 0.00 0.00", "S 0.60 -0.88 -1.73", "S 0.50 -0.81 1.97", "S -1.25 2.57 -0.71", "S -2.84 -0.63 0.92", "Zn 2.61 0.16 1.89", "Zn -1.70 0.09 2.76", "Zn 0.96 3.12 -0.45", "Zn 2.65 0.08 -2.01", "Zn 0.46 -3.18 -1.53", "S 2.23 2.44 1.52", "S 3.69 -0.67 0.00", "Zn 0.49 -3.14 2.26", "S 2.22 2.38 -2.29", "S -2.63 -0.65 -2.94", "Zn -2.79 -2.87 0.68", "S -1.24 2.41 3.10", "Zn -2.36 3.22 1.16"]}, "in_the_perfect_crystal": {"nearest_atoms": "3 S at 2.34–2.35 Å", "ang_off_its_site": 0.8, "host_atoms_that_moved_over_0.3_bonds": 0, "Lowdin_charge_e": 0.07, "moment_added_to_the_cell_muB": 0.0, "relaxation_volume_from_the_cell's_pressure_ang3": 9.3, "atoms": ["S 0.00 0.00 0.00", "S -0.70 2.23 0.00", "S 0.46 -1.08 -2.04", "S 0.47 -1.08 2.04", "S -3.03 -1.07 0.00", "Zn 1.53 2.91 0.00", "Zn 2.65 -0.25 1.93", "Zn 2.65 -0.25 -1.94", "S 2.57 2.08 1.91", "S 2.57 2.08 -1.92", "S 3.68 -1.05 0.00", "Zn -1.90 2.84 1.94", "Zn -1.91 2.84 -1.95", "Zn 0.31 -3.43 -1.90", "Zn 0.32 -3.44 1.90", "Zn -0.81 -0.26 3.85", "Zn -0.81 -0.26 -3.85"]}}, "notes_on_the_results": {"doubts": ["With the guest replaced by Zn again, the dislocation relaxed up to 0.07 eV below the clean cell in r²SCAN. In every method such a fall is taken off the binding of each state whose core has changed in that way, which for the main one is 0.07 eV in r²SCAN, 0.09 eV in HSE06 and 0.09 eV in the dielectric-dependent r²SCAN hybrid. A state that is only about halfway there is unsure by the whole fall, and a level includes any difference between its two charges' falls.", "Atoms over two bonds from the defect moved by up to 1.2 Å, so the core has shifted or been rebuilt, and the value holds for one defect in each 15 Å of line."]}, "run_times": ["r²SCAN relaxation of the host alone in the dipole's cell, with a search for lower electronic states, in our DFT code (576 atoms): 43 s on one H100.", "a search of a defect's sites and shapes, with the learned potential PET-MAD, 2 runs (576 atoms): 242 to 517 s each on 16 vCPUs (AMD EPYC).", "r²SCAN relaxation of the defect in the dipole's cell, with a search for lower electronic states, in our DFT code, 39 runs (576 atoms): 43 to 170 s each on one H100.", "relaxations with a learned potential, and not DFT, 11 runs (576 atoms): 4 to 19 s each on one shared H100.", "r²SCAN relaxation of the defect in the dipole's cell, with a search for lower electronic states, in our DFT code (576 atoms): 3,571 s on 60 vCPUs (AMD EPYC).", "r²SCAN relaxation of the host after the guest has left, in the dipole's cell, with a search for lower electronic states, in our DFT code, 14 runs (576 atoms): 44 to 74 s each on one H100.", "HSE06 single point of the defect in the dipole's cell, with a search for lower electronic states, in our DFT code, 5 runs (576 atoms): 98 to 109 s each on one H100.", "HSE06 single point of the host alone in the dipole's cell, with a search for lower electronic states, in our DFT code (576 atoms): 93 s on one H100.", "HSE06 single point of the host after the guest has left, in the dipole's cell, with a search for lower electronic states, in our DFT code (576 atoms): 96 s on one H100.", "r²SCAN relaxation of carriers that the clean core traps, in the dipole's cell, with a search for lower electronic states, in our DFT code, 7 runs (576 atoms): 48 to 412 s each on one H100.", "HSE06 single point of carriers that the clean core traps, in the dipole's cell, with a search for lower electronic states, in our DFT code, 3 runs (576 atoms): 89 to 92 s each on one H100.", "dielectric-dependent r²SCAN hybrid single point of the defect in the dipole's cell, with a search for lower electronic states, in our DFT code (576 atoms): 138 s on one H100.", "dielectric-dependent r²SCAN hybrid single point of the host alone in the dipole's cell, with a search for lower electronic states, in our DFT code (576 atoms): 127 s on one H100.", "dielectric-dependent r²SCAN hybrid single point of the host after the guest has left, in the dipole's cell, with a search for lower electronic states, in our DFT code (576 atoms): 132 s on one H100.", "r²SCAN relaxation of the host alone in the perfect supercell, with a search for lower electronic states, in our DFT code (576 atoms): 36 s on one H100.", "r²SCAN relaxation of the defect in the perfect supercell, with a search for lower electronic states, in our DFT code, 20 runs (576 atoms): 41 to 174 s each on one H100.", "HSE06 single point of the defect in the perfect supercell, with a search for lower electronic states, in our DFT code, 5 runs (576 atoms): 87 to 129 s each on one H100.", "HSE06 single point of the host alone in the perfect supercell, with a search for lower electronic states, in our DFT code (576 atoms): 92 s on one H100.", "dielectric-dependent r²SCAN hybrid single point of the defect in the perfect supercell, with a search for lower electronic states, in our DFT code (576 atoms): 125 s on one H100.", "dielectric-dependent r²SCAN hybrid single point of the host alone in the perfect supercell, with a search for lower electronic states, in our DFT code (576 atoms): 130 s on one H100."]}